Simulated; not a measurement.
{"series": "on hydroxylated α-Al₂O₃(0001), with 15.3 bridging OH per nm²: GaL₃ binds at O–H and loses L as HL", "what_changes": "the ligand L", "about": "These values are gathered from the members' own records, and the series may have further members that aren't given here. A pair of members is compared in the methods that have both. The methods disagree on it if two put it in opposite orders, each by more than any stated margin, and it's otherwise too close to tell if one is within that margin. Signs are counted likewise. A percentage is null where the mean size is within the margin. Agreement between methods doesn't show that they're right.", "quantities": [{"quantity": "the adsorption energy, in eV", "methods_and_checks": ["Plane-wave PAW DFT on slabs in VASP 6.6.1, with no zero-point terms. A learned potential proposed the structures, r²SCAN+rVV10 converged them, and any other method is a single point on those. This sort of step missed our check against measurements. Against 4 measured apparent activation energies, of silanes with silica's OH and of water with Al–CH₃, with zero-point terms added, r²SCAN+rVV10 was off by 0.27 eV on average (31% of their mean size), and too low in 2. On the same structures the error was 0.26 eV (30%) in HSE06-D3(BJ), 0.28 eV (33%) in rev-vdW-DF2, 0.48 eV (56%) in RPBE. Of 5 differences over 0.3 eV between those cases, r²SCAN+rVV10 had the right sign in 3, and was off by 0.45 eV (55%) on average. One reference was measured in supercritical CO₂, and one is our slope through two measured rates. No barrier of a metal precursor, or on a nitride, was checked. As a rough test of energies, one molecule's ligand exchanges in r²SCAN+rVV10 released this share of a whole cycle's measured heat, which includes the film's condensation: 72% for Al₂O₃. These checks, and any counts of repeated searches, are from calculations in our DFT code, another code. On our DFT code's structures for 81 cases, VASP's barriers and energies differed from that code's by a mean 0.016 eV in r²SCAN+rVV10 (1.4% of their mean size), by 0.009 eV or less in HSE06-D3(BJ) and RPBE (under 1%), and by 0.031 eV in rev-vdW-DF2 (3%). In the 38 quickest of 64 cases that were repeated whole, r²SCAN+rVV10's values differed by a median 0.013 eV (1%). But three of those searches ended with another path or site, and had values up to fourfold, or 1.5 eV, apart. RPBE has no dispersion term, so can put a state that dispersion binds, as it does a large adsorbed molecule, far too high. The methods' agreement is therefore also counted without it."], "members": [{"member": "Cl (monomer)", "r²SCAN+rVV10": -2.16, "HSE06-D3(BJ)": -2.25, "rev-vdW-DF2": -1.92, "RPBE": -0.77}, {"member": "NMe₂ (monomer)", "note": "Its own record lists a doubt.", "r²SCAN+rVV10": -1.72, "HSE06-D3(BJ)": -1.78, "rev-vdW-DF2": -1.55, "RPBE": 0.55}], "agreement": {"margin": 0.03, "all methods but RPBE": {"on_each_member's_sign": {"agree": 2, "disagree": 0}, "on_each_pair's_order": {"agree": 1, "disagree": 0}}, "all methods": {"on_each_member's_sign": {"agree": 1, "disagree": 1}, "on_each_pair's_order": {"agree": 1, "disagree": 0}}, "HSE06-D3(BJ) against r²SCAN+rVV10": {"on_each_member's_sign": {"agree": 2, "disagree": 0}, "on_each_pair's_order": {"agree": 1, "disagree": 0}, "mean_difference": -0.075, "mean_absolute_difference_as_percent_of_the_mean_size": 3.9, "mean_absolute_difference_in_changes_between_members_as_percent_of_their_mean_size": 6.8}, "rev-vdW-DF2 against r²SCAN+rVV10": {"on_each_member's_sign": {"agree": 2, "disagree": 0}, "on_each_pair's_order": {"agree": 1, "disagree": 0}, "mean_difference": 0.205, "mean_absolute_difference_as_percent_of_the_mean_size": 10.6, "mean_absolute_difference_in_changes_between_members_as_percent_of_their_mean_size": 15.9}, "RPBE against r²SCAN+rVV10": {"on_each_member's_sign": {"agree": 1, "disagree": 1}, "on_each_pair's_order": {"agree": 1, "disagree": 0}, "mean_difference": 1.83, "mean_absolute_difference_as_percent_of_the_mean_size": 94.3, "mean_absolute_difference_in_changes_between_members_as_percent_of_their_mean_size": 200.0}}}, {"quantity": "the reaction energy, in eV", "methods_and_checks": ["Plane-wave PAW DFT on slabs in VASP 6.6.1, with no zero-point terms. A learned potential proposed the structures, r²SCAN+rVV10 converged them, and any other method is a single point on those. This sort of step missed our check against measurements. Against 4 measured apparent activation energies, of silanes with silica's OH and of water with Al–CH₃, with zero-point terms added, r²SCAN+rVV10 was off by 0.27 eV on average (31% of their mean size), and too low in 2. On the same structures the error was 0.26 eV (30%) in HSE06-D3(BJ), 0.28 eV (33%) in rev-vdW-DF2, 0.48 eV (56%) in RPBE. Of 5 differences over 0.3 eV between those cases, r²SCAN+rVV10 had the right sign in 3, and was off by 0.45 eV (55%) on average. One reference was measured in supercritical CO₂, and one is our slope through two measured rates. No barrier of a metal precursor, or on a nitride, was checked. As a rough test of energies, one molecule's ligand exchanges in r²SCAN+rVV10 released this share of a whole cycle's measured heat, which includes the film's condensation: 72% for Al₂O₃. These checks, and any counts of repeated searches, are from calculations in our DFT code, another code. On our DFT code's structures for 81 cases, VASP's barriers and energies differed from that code's by a mean 0.016 eV in r²SCAN+rVV10 (1.4% of their mean size), by 0.009 eV or less in HSE06-D3(BJ) and RPBE (under 1%), and by 0.031 eV in rev-vdW-DF2 (3%). In the 38 quickest of 64 cases that were repeated whole, r²SCAN+rVV10's values differed by a median 0.013 eV (1%). But three of those searches ended with another path or site, and had values up to fourfold, or 1.5 eV, apart. RPBE has no dispersion term, so can put a state that dispersion binds, as it does a large adsorbed molecule, far too high. The methods' agreement is therefore also counted without it."], "members": [{"member": "Cl (monomer)", "r²SCAN+rVV10": -0.92, "HSE06-D3(BJ)": -1.0, "rev-vdW-DF2": -0.74, "RPBE": 0.15}, {"member": "NMe₂ (monomer)", "note": "Its own record lists a doubt.", "r²SCAN+rVV10": -1.41, "HSE06-D3(BJ)": -1.54, "rev-vdW-DF2": -1.29, "RPBE": -0.33}], "agreement": {"margin": 0.03, "all methods but RPBE": {"on_each_member's_sign": {"agree": 2, "disagree": 0}, "on_each_pair's_order": {"agree": 1, "disagree": 0}}, "all methods": {"on_each_member's_sign": {"agree": 1, "disagree": 1}, "on_each_pair's_order": {"agree": 1, "disagree": 0}}, "HSE06-D3(BJ) against r²SCAN+rVV10": {"on_each_member's_sign": {"agree": 2, "disagree": 0}, "on_each_pair's_order": {"agree": 1, "disagree": 0}, "mean_difference": -0.105, "mean_absolute_difference_as_percent_of_the_mean_size": 9.0, "mean_absolute_difference_in_changes_between_members_as_percent_of_their_mean_size": 10.2}, "rev-vdW-DF2 against r²SCAN+rVV10": {"on_each_member's_sign": {"agree": 2, "disagree": 0}, "on_each_pair's_order": {"agree": 1, "disagree": 0}, "mean_difference": 0.15, "mean_absolute_difference_as_percent_of_the_mean_size": 12.9, "mean_absolute_difference_in_changes_between_members_as_percent_of_their_mean_size": 12.2}, "RPBE against r²SCAN+rVV10": {"on_each_member's_sign": {"agree": 1, "disagree": 1}, "on_each_pair's_order": {"agree": 1, "disagree": 0}, "mean_difference": 1.07, "mean_absolute_difference_as_percent_of_the_mean_size": 92.3, "mean_absolute_difference_in_changes_between_members_as_percent_of_their_mean_size": 2.0}}}]}